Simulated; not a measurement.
{"formula": "Rb2HgBe2Br6", "space_group": "P-1", "property": "electric field gradients and quadrupole couplings", "method": {"name": "r²SCAN+rVV10", "program": "dft", "known_error": "These runs use's own PAW data, which differ from the ground state's."}, "notes": ["The gradients are for atoms at rest. Vzz is the tensor's principal value of largest size. A coupling is the size of eQVzz/h, for the isotope's tabulated quadrupole moment Q (Stone, IAEA, INDC(NDS)-0833, 2021). A site's number counts its element's sites in the structure's order.", "Spin–orbit coupling is left out, which can move the gradients at and beside Hg. In our tests it moved some heavy elements' by next to nothing, and Bi's in Bi₂Se₃ by over half.", "We haven't compared a gradient at Hg with measurement, so the known error doesn't cover it.", "The remaining notes are on the crystal's structure and ground state.", "The gap of a halide in r²SCAN+rVV10 is typically 25 to 35% too narrow, by our tests.", "With spin–orbit coupling a gap in r²SCAN+rVV10 is usually too narrow, so it needn't be nearer the real one than the gap without."], "caution": "Some of these results are doubtful; see the notes after them.", "values": {"sites": {"Rb": {"Vzz_1e21_V_per_m2": 2.15, "asymmetry": 0.31, "isotope": "87Rb", "quadrupole_coupling_size_MHz": 6.94, "highest_NQR_line_MHz": 3.53}, "Hg": {"Vzz_1e21_V_per_m2": -7.12, "asymmetry": 0.61, "Vzz_axis": "at 40° to its shortest bond (to Br)", "isotope": "201Hg", "quadrupole_coupling_size_MHz": 66.6, "highest_NQR_line_MHz": 35.3}, "Be": {"Vzz_1e21_V_per_m2": -0.28, "asymmetry": 0.98, "isotope": "9Be", "quadrupole_coupling_size_MHz": 0.352, "highest_NQR_line_MHz": 0.202}, "Br1": {"Vzz_1e21_V_per_m2": -19.2, "asymmetry": 0.11, "isotope": "79Br", "quadrupole_coupling_size_MHz": 144, "highest_NQR_line_MHz": 71.9}, "Br2": {"Vzz_1e21_V_per_m2": 20.0, "asymmetry": 0.27, "isotope": "79Br", "quadrupole_coupling_size_MHz": 150, "highest_NQR_line_MHz": 75.7}, "Br3": {"Vzz_1e21_V_per_m2": 18.5, "asymmetry": 0.07, "isotope": "79Br", "quadrupole_coupling_size_MHz": 138, "highest_NQR_line_MHz": 69.0}}}, "structure": {"cell": {"a": 6.947, "b": 6.735, "c": 9.242, "alpha": 77.31, "beta": 66.36, "gamma": 63.39}, "sites": [["Rb", "2i", 0.4152, 0.232, 0.7554], ["Hg", "1a", 0, 0, 0], ["Be", "2i", 0.1958, 0.3874, 0.3629], ["Br", "2i", 0.0104, 0.748, 0.4101], ["Br", "2i", 0.1641, 0.3137, 0.1622], ["Br", "2i", 0.4589, 0.733, 0.6469]], "relaxed_in": "r²SCAN+rVV10", "starting_structure": "a calculated one from the Alexandria database"}, "ground_state": {"method": "r²SCAN+rVV10", "program": "dft", "energy_above_hull_meV_per_atom": 62, "magnetic_order": "none"}, "notes_on_the_results": {"notes": ["Where the asymmetry is near 1, Vzz's sign and axis say little.", "The remaining notes are on the crystal's structure and ground state.", "The crystal's relaxation moved far from the starting structure."]}, "run_times": {"this_property": ["r²SCAN+rVV10 single point with electric field gradients (11 atoms, 120 k-points): 62 s on 4 vCPUs (Intel Xeon)."]}}